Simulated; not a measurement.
{"formula": "MnPdPtZn", "space_group": "I-4m2", "property": "electric field gradients and quadrupole couplings", "method": {"name": "r²SCAN", "program": "our DFT code", "known_error": "These runs use our DFT code's usual PAW data, as the ground state did."}, "notes": ["The gradients are for atoms at rest. Vzz is the tensor's principal value of largest size. A coupling is the size of eQVzz/h, for the isotope's tabulated quadrupole moment Q (Stone, IAEA, INDC(NDS)-0833, 2021).", "Spin–orbit coupling is left out, which can move the gradients at and beside Pt. In our tests it moved some heavy elements' by next to nothing, and Bi's in Bi₂Se₃ by over half.", "We haven't compared a gradient at Pt with measurement, so the known error doesn't cover it.", "The gradients are those of the magnetic state, whose order, uneven filling of the orbitals or slight distortion can give a site a gradient or an asymmetry that the structure's symmetry forbids. Where it makes a site's atoms differ, the largest is given. An NQR line leaves out the hyperfine field of that order, which would split it.", "The remaining notes are on the crystal's structure and ground state.", "r²SCAN can give a metal moments that are too large, or that the real one lacks, and can choose the wrong order."], "caution": "Some of these results are doubtful; see the notes after them.", "values": {"sites": {"Mn": {"Vzz_1e21_V_per_m2": -1.71, "asymmetry": 0.0, "isotope": "55Mn", "quadrupole_coupling_size_MHz": 13.6, "highest_NQR_line_MHz": 4.08}, "Pd": {"Vzz_1e21_V_per_m2": 5.53, "asymmetry": 0.0, "isotope": "105Pd", "quadrupole_coupling_size_MHz": 88.3, "highest_NQR_line_MHz": 26.5}, "Pt": {"Vzz_1e21_V_per_m2": 12.4, "asymmetry": 0.0, "Vzz_axis": "along c"}, "Zn": {"Vzz_1e21_V_per_m2": -1.18, "asymmetry": 0.0, "isotope": "67Zn", "quadrupole_coupling_size_MHz": 3.49, "highest_NQR_line_MHz": 1.05}}}, "structure": {"cell": {"a": 4.066, "c": 6.959}, "sites": [["Mn", "2a", 0, 0, 0], ["Pd", "2c", 0, 0.5, 0.25], ["Pt", "2d", 0, 0.5, 0.75], ["Zn", "2b", 0, 0, 0.5]], "relaxed_in": "r²SCAN", "starting_structure": "a calculated one from the Open Quantum Materials Database"}, "ground_state": {"method": "r²SCAN", "program": "our DFT code", "energy_above_hull_meV_per_atom": 30, "magnetic_order": "antiferromagnetic"}, "notes_on_the_results": {"notes": ["By Löwdin's projections in our DFT code, Pt's d orbitals hold 9.25 electrons, and dxy + dx²−y² − (dxz + dyz)/2 − dz² is 0.00, with z along the axis of Vzz. These counts move charge from anions to cations, so they compare only between sites with like neighbours, and to about 0.03 electron. A positive imbalance makes Vzz more positive, but uneven p orbitals, which aren't counted, often outweigh it.", "The gradient at Pd and Pt is what is left of large parts that cancel. In our repeats of gradients over 0.3 × 10²¹ V/m² that passed our other checks, our DFT code's and VASP's sizes differed by over a quarter at 3 of 36 sites of Pd.", "At Mn, Pd and Zn, a coarser mesh of k-points may change the gradient by up to a quarter, or by 0.04 × 10²¹ V/m² where it is small."]}, "run_times": {"this_property": ["Our DFT code, r²SCAN single point with electric field gradients (8 atoms, 3,200 k-points, spin-polarised): 59 s on 16 vCPUs (Intel Xeon).", "Our DFT code, r²SCAN single point with electric field gradients on a coarser k-mesh as a check (8 atoms, 1,536 k-points, spin-polarised): 2.2 min on 4 vCPUs (Intel Xeon).", "Our DFT code, r²SCAN single point (8 atoms, 720 k-points, spin-polarised): 46 s on 4 vCPUs (AMD EPYC).", "Together these used 28 vCPU-minutes."]}}